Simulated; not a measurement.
{"formula": "SrScIr4", "space_group": "F-43m", "property": "electric field gradients and quadrupole couplings", "method": {"name": "r²SCAN", "program": "dft", "known_error": "These runs use's own PAW data, which differ from the ground state's."}, "notes": ["The gradients are for atoms at rest. Vzz is the tensor's principal value of largest size. A coupling is the size of eQVzz/h, for the isotope's tabulated quadrupole moment Q (Stone, IAEA, INDC(NDS)-0833, 2021).", "Spin–orbit coupling is left out, which can move the gradients at and beside Ir. In our tests it moved some heavy elements' by next to nothing, and Bi's in Bi₂Se₃ by over half."], "values": {"sites": {"Sr": {"Vzz_1e21_V_per_m2": 0.0}, "Sc": {"Vzz_1e21_V_per_m2": 0.0}, "Ir": {"Vzz_1e21_V_per_m2": -22.3, "asymmetry": 0.0, "Vzz_axis": "along ⟨111⟩", "isotope": "191Ir", "quadrupole_coupling_size_MHz": 439, "highest_NQR_line_MHz": 220}}}, "structure": {"cell": {"a": 7.528}, "sites": [["Sr", "4a", 0, 0, 0], ["Sc", "4c", 0.25, 0.25, 0.25], ["Ir", "16e", 0.6247, 0.6247, 0.6247]], "relaxed_in": "r²SCAN", "starting_structure": "a calculated one from the Alexandria database"}, "ground_state": {"method": "r²SCAN", "program": "dft", "energy_above_hull_meV_per_atom": 112, "magnetic_order": "none"}, "notes_on_the_results": {"notes": ["Among the atoms of Ir, Vzz lies along 4 different directions.", "By Löwdin's projections in the DFT code, Ir's d orbitals hold 7.99 electrons, and dxy + dx²−y² − (dxz + dyz)/2 − dz² is +0.31, with z along the axis of Vzz. These counts move charge from anions to cations, so they compare only between sites with like neighbours, and to about 0.03 electron. A positive imbalance makes Vzz more positive, but uneven p orbitals, which aren't counted, often outweigh it.", "The gradient at Ir is less sure than the known error says."]}, "run_times": {"this_property": ["r²SCAN single point with electric field gradients (6 atoms, 16×16×16 k-mesh): 48 s on 4 vCPUs (Intel Xeon).", "r²SCAN single point with electric field gradients on a coarser k-mesh as a check (6 atoms, 12×12×12 k-mesh): 33 s on 4 vCPUs (Intel Xeon).", "r²SCAN single point (6 atoms, 1,024 k-points): 18 s on 4 vCPUs (Intel Xeon).", "Together these used 6.6 vCPU-minutes."]}}